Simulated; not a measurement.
{"formula": "RhPt2Zn3", "space_group": "P4/mmm", "property": "Bader charges", "method": {"name": "r²SCAN, with Bader's analysis of the density", "program": "our DFT code", "known_error": "In our tests on over 100 crystals, our DFT code's and VASP's mean charges of an element differed by 0.01 e in the median, and by about 0.3 e at most, in perchlorates, where our DFT code's match a calculation with all the electrons."}, "notes": ["Sites are numbered by element in the order of the structure's list, and are given only where an element's atoms differ by 0.05 e or more.", "A Bader charge is not an oxidation state: in a salt it's usually smaller, and in an alloy it also counts how the atoms share the space.", "Our own script averages the atoms' charges, and gives any maximum of the density on a bond between two like atoms of a non-metal or metalloid to those atoms.", "Electrons between the atoms, as in an electride, count as an atom's unless the density has a maximum there.", "The values leave out spin–orbit coupling."], "structure": {"cell": {"a": 3.033, "c": 8.997}, "sites": [["Rh", "1a", 0, 0, 0], ["Pt", "2g", 0, 0, 0.3313], ["Zn", "1d", 0.5, 0.5, 0.5], ["Zn", "2h", 0.5, 0.5, 0.1584]], "relaxed_in": "r²SCAN", "starting_structure": "a calculated one from the Alexandria database"}, "values": {"mean_charges_e": {"Rh": -0.48, "Pt": -0.67, "Zn": 0.61}, "charges_of_unlike_sites_e": {"Zn1": 0.69, "Zn2": 0.57}, "mean_basin_volumes_Å3": {"Rh": 16.1, "Pt": 18.3, "Zn": 10.0}}, "ground_state": {"method": "r²SCAN", "program": "our DFT code", "energy_above_hull_meV_per_atom": 22, "magnetic_order": "none"}, "run_times": {"this_property": ["Our DFT code, r²SCAN single point with Bader charges (6 atoms, 1,024 k-points): 18 s on 4 vCPUs (AMD EPYC)."]}}